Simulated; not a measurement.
{"formula": "YGa2Sn2", "space_group": "Cmcm", "property": "relaxed structure and formation energy", "method": {"name": "r²SCAN", "program": "dft", "known_error": "On alloys and other crystals with few anions or none in our tests, it missed measured formation enthalpies by 0.05 eV per atom and volumes by 1.5% on average. Its competing phases and elements may have used any of our builds. Put on one zero, their energies agreed within 0.13 meV per atom in nine of ten, but about one magnetic run in fifty ended in another state."}, "notes": ["The values with spin–orbit coupling rest on a further run, with no atom moved. All the others leave it out.", "The hull is built from a list of measured and predicted phases of these elements, in the same method. Most of those were relaxed by a learned potential and then loosely by DFT, which in a few left the potential's cell as it was.", "In our tests the cohesive energies of 22 transition metals missed by 0.4 eV per atom on average, and a compound carries its elements' errors in proportion.", "The states at the Fermi level are averaged over about 0.1 eV.", "A label such as Ga1 counts that element's sites, in the structure's order.", "The formation energy is relative to hcp Y (ferromagnetic in r²SCAN, unlike the real metal; the moments lower that metal by about 40 meV per Y atom), α-Ga and grey Sn.", "Our list of phases has no other structure of this formula, so none was compared.", "r²SCAN puts grey tin, the reference for Sn, about 0.1 eV per atom too far below white tin, the metal (against the real difference in Mehl et al., arXiv:2010.07168). So a metal's formation energy can be about 0.1 eV too high for each Sn atom, as our fit to measured intermetallics also finds, with a wide scatter. That changes its energy above the hull only where elemental Sn is a competing phase."], "values": {"formation_energy_eV_per_atom": -0.305, "energy_above_hull_meV_per_atom": 159, "cohesive_energy_eV_per_atom": 3.57, "band_gap_eV": 0.0, "states_at_fermi_level_per_eV_per_atom": 0.39, "unenhanced_sommerfeld_coefficient_mJ_per_K2_per_mol_of_atoms": 0.92, "density_g_per_cm3": 6.87, "volume_Å3_per_atom": 22.53, "magnetic_order": "none", "formation_energy_with_spin_orbit_eV_per_atom": -0.304, "band_gap_with_spin_orbit_eV": 0.0, "states_at_fermi_level_with_spin_orbit_per_eV_per_atom": 0.39, "dimensions_of_bonding": 3, "is_polar": false, "nearest_neighbours_Å": {"Ga–Ga": 2.63, "Ga–Sn": 2.96, "Y–Ga": 3.08, "Sn–Sn": 3.27}, "neighbours": {"Y": "5 Ga (2 at 3.08, 2 at 3.22 and 1 at 3.45 Å) and 8 Sn (4 at 3.27, 2 at 3.35 and 2 at 3.37 Å)", "Ga1": "8 Ga (2 at 2.69, 2 at 2.81 and 4 at 3.27 Å), 2 Sn at 2.96 Å and 2 Y at 3.08 Å", "Ga2": "8 Ga (2 at 2.63, 2 at 2.69 and 4 at 3.27 Å), 2 Sn at 3.05 Å and 3 Y (2 at 3.22 and 1 at 3.45 Å)", "Sn1": "5 Ga (2 at 2.96, 2 at 3.05 and 1 at 3.41 Å), 4 Y at 3.27 Å and 4 Sn (2 at 3.50 and 2 at 3.56 Å)", "Sn2": "8 Sn (4 at 3.27, 2 at 3.50 and 2 at 3.56 Å) and 4 Y (2 at 3.35 and 2 at 3.37 Å)"}, "lowest_mixture_of_other_formulas": [{"formula": "YGa2", "space_group": "P6/mmm", "share_of_atoms": 0.6, "formation_energy_eV_per_atom": -0.773, "structure_is_from": "the Materials Project"}, {"formula": "Sn", "share_of_atoms": 0.4}], "energy_above_that_mixture_meV_per_atom": 159}, "structure": {"cell": {"a": 4.586, "b": 21.138, "c": 4.648}, "sites": [["Y", "4c", 0, 0.1344, 0.25], ["Ga", "4c", 0, 0.5374, 0.25], ["Ga", "4c", 0, 0.9711, 0.25], ["Sn", "4c", 0, 0.3761, 0.25], ["Sn", "4c", 0, 0.7512, 0.25]], "relaxed_in": "r²SCAN", "before_relaxation": {"source": "a calculated one from the Alexandria database", "space_group": "Cmcm", "cell": {"a": 4.678, "b": 21.121, "c": 4.66}, "sites": [["Y", "4c", 0, 0.1345, 0.25], ["Ga", "4c", 0, 0.5371, 0.25], ["Ga", "4c", 0, 0.9694, 0.25], ["Sn", "4c", 0, 0.3739, 0.25], ["Sn", "4c", 0, 0.7509, 0.25]]}}, "notes_on_the_results": {"notes": ["DFT reaches this structure both by itself and after a learned potential has taken the relaxation's first steps. No distortion of lower symmetry was looked for, except any that an order of spins or orbitals brings, so the crystal may be unstable against one.", "No lower state came from starting with parallel or opposed spins."]}, "run_times": {"relaxation_and_ground_state": ["The learned potential PET-MAD, first guess at the structure, which DFT may not use (10 atoms): 13 s on 4 vCPUs (AMD EPYC).", "r²SCAN single point, 9 runs (10 atoms): from 10 s (144 k-points, light settings) to 30 s (144 k-points, spin-polarised, light settings) on 4 vCPUs (AMD EPYC), summing to 2.5 min.", "r²SCAN single point, 4 runs (20 atoms, spin-polarised, light settings): from 11 s (72 k-points) to 18 s (98 k-points) on 16 vCPUs (AMD EPYC), summing to 58 s.", "r²SCAN relaxation, 3 runs (10 atoms): from 14 s (160 k-points, 9 steps) to 24 s (432 k-points, 8 steps) on 16 vCPUs (AMD EPYC), summing to 54 s.", "r²SCAN relaxation (10 atoms, 64 k-points, 8 steps): 23 s on 4 vCPUs (AMD EPYC).", "r²SCAN single point with band energies (10 atoms, 200 k-points, bands at 214 k-points): 16 s on 16 vCPUs (AMD EPYC).", "r²SCAN single point with density of states (10 atoms, 100 k-points, 800-point k-mesh for the density of states): 12 s on 16 vCPUs (AMD EPYC).", "r²SCAN+SOC single point with density of states (10 atoms, 100 k-points, 800-point k-mesh for the density of states): 28 s on 16 vCPUs (AMD EPYC).", "Together these used 57 vCPU-minutes."]}}